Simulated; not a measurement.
{"formula": "La4Ir6O19", "space_group": "I23", "property": "effective masses", "method": {"name": "r²SCAN without spin–orbit coupling or phonons, as the bare bands' conductivity masses, averaged over each edge's carriers at 300 K", "program": "The DFT code and BoltzTraP2 26.3.1", "known_error": "We have no test on magnets, whose masses depend strongly on the functional."}, "notes": ["The distance to the next band is the least at one k-point, among the states within 0.1 eV of the edge.", "The masses are averaged over magnetic domains.", "A density-of-states mass is that of one band with both spins which would hold as many carriers.", "The moments are held in their order, which a real crystal may have lost at 300 K. Another order, even of nearly the same energy, can halve or double a heavy mass.", "Coordinates of k are in the reciprocal axes of the conventional cell.", "The remaining notes are on the crystal's structure and ground state.", "With spin–orbit coupling a gap in r²SCAN is usually too narrow, so it needn't be nearer the real one than the gap without.", "The magnetic orders were compared without spin–orbit coupling, which is strong on Ir, and can change which is lowest.", "r²SCAN can choose the wrong magnetic order, or give one to a crystal that really has none."], "caution": "Some of these results are doubtful; see the notes after them.", "structure": {"cell": {"a": 9.064}, "sites": [["La", "8c", 0.158, 0.158, 0.158], ["Ir", "12e", 0.1483, 0.5, 0], ["O", "2a", 0, 0, 0], ["O", "12d", 0.3313, 0, 0], ["O", "24f", 0.0214, 0.2849, 0.6651]], "relaxed_in": "r²SCAN", "starting_structure": "a calculated one from the Alexandria database"}, "values": {"electron_mass_mₑ": 2.1, "electron_density_of_states_mass_mₑ": 4.4, "effective_density_of_conduction_states_at_300_K_per_cm3": 2.3e+20, "conduction_bottom_at": "near k = (0.42, 0.17, 0)", "distance_to_the_next_conduction_band_of_its_spin_eV": 0.0, "distance_to_the_conduction_bottom_of_the_other_spin_eV": 0.01, "hole_mass_mₑ": 2.4, "hole_density_of_states_mass_mₑ": 2.1, "effective_density_of_valence_states_at_300_K_per_cm3": 7.8e+19, "valence_top_at": "H", "distance_to_the_next_valence_band_of_its_spin_eV": 0.03, "distance_to_the_valence_top_of_the_other_spin_eV": 0.05}, "ground_state": {"method": "r²SCAN", "program": "dft", "energy_above_hull_meV_per_atom": 19, "magnetic_order": "ferrimagnetic"}, "notes_on_the_results": {"notes": ["Spin–orbit coupling, which is left out, takes much of r²SCAN's gap, so the real masses may be far from these, and even several times lighter.", "HSE06 puts the conduction bottom near k = (0.44, 0.04, 0), so the electrons' masses may differ from these.", "HSE06 puts the valence top near k = (0.44, 0.04, 0), so the holes' masses may differ from these.", "The gap of these bands, 0.15 eV, is well under HSE06's, 0.74, but HSE06 can overstate the gaps of such compounds, so either may be the nearer.", "The real crystal may be a metal, without these band edges.", "The remaining notes are on the crystal's structure and ground state.", "Against the structure on which the magnetic orders were first compared, the lowest one's relaxation shifts atoms by up to 0.08 Å.", "Without a U, the gap in r²SCAN of a compound with moments on an open d shell can be several times too narrow."]}, "run_times": {"this_property": ["r²SCAN single point with band energies, 6 runs (29 atoms, 256 k-points, spin-polarised): from 63 s (bands at 1 k-point) to 4.9 min (bands at 254 k-points) on 16 vCPUs (AMD EPYC), summing to 21 min.", "BoltzTraP2, band interpolation and Boltzmann transport (29 atoms, 15 bands, 498 irreducible k-points): 7 s on 4 vCPUs (Intel Xeon).", "Together these used 5.6 vCPU-hours."]}}